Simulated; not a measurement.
{"material": "amorphous Ga₀.₆Be₀.₄O₀.₇₉N₀.₃₄ on GaN", "family": "amorphous insulators on GaN and silicon carbide", "design": {"channel": "GaN", "host": "Ga", "guest": "Be", "share": 0.4, "nitrogen": 0.3}, "what": "one periodic stack of amorphous Ga₀.₆Be₀.₄O₀.₇₉N₀.₃₄ and GaN(0001), with two interfaces", "formula": "Be28Ga162H18N146O61", "method": "Quenched from the melt with the learned potential PET-MAD, and partly relaxed in r²SCAN with the channel's inner planes held. The barriers use this stack's line-up, HSE06 edges for the channel, and dielectric-dependent PBE0 edges for the vibrating glass. The channel is two mirrored halves, whose backs are capped with hydrogen and face each other across a gap.", "check_against_measurements": {"summary": "Barriers for holes were compared with 18 photoemission values from three groups, mostly of simple oxides on GaN. A change of insulator within one group's values was 0.63 eV off, against 1.03 eV for predicting no change, but among the metal oxides alone it was hardly better than predicting no change. Barriers for electrons failed the same check (1.6 eV off, no better than no change), and oxynitrides, the interface's own dipole and the other properties are unchecked.", "properties": {"barrier for holes": {"bar": "missed, with an error in a change of 0.63 eV, where 0.5 was allowed and predicting no change gives 1.03", "least_change_taken_as_resolved": "0.65 eV"}}, "failed": {"barrier for electrons": "an error in a change of 1.63 eV, against a bar of 0.50 and 1.60 for predicting no change"}}, "known_limit": "Against 12 measured cases on GaN and SiC, ten of this method's conduction edges were within about 0.8 eV, as often high as low. MgO's was about 3 eV too low, and that of an oxide of Al and Ti 1.5 eV too high. So a change in the barrier for electrons between insulators was no better than predicting none.", "caveats": ["By our own rule, a cell is partly crystallised if its cations' strongest Bragg peak is over half a perfect crystal's. Glassy ones have 0.15 to 0.4 of it, and some lie between.", "The hybrid's gaps of these glasses can miss those of real films by about 2 eV either way. Silica's is 9.9 eV against a measured 8.9 (Afanas'ev and Stesmans, 2000), and MgO's barriers on GaN are 2.3 eV for holes and 0.1 for electrons, against a measured 1.2 and 2.8 (Supardan and colleagues, 2019)."], "against_photoemission": "This very pair wasn't compared. In the check's Ga₂O₃ on GaN, the insulator's conduction edge over the channel's valence edge is 0.38 eV below one group's measured value, and the barrier for holes is within 0.1 eV of one group's measured value. Nitrogen moves the valence edge, and this design may miss by another amount.", "quench_ps": 14.1, "partly_crystallised": false, "strongest_bragg_peak_of_the_cations": 0.217, "barriers_ev": {"electrons": 0.398, "holes": 0.887}, "r2scan_gap_at_one_k_point_ev": 1.786, "largest_force_left_ev_angstrom": 0.202, "structure_from_learned_potential": {"lattice_angstrom": [[9.567, 5.524, 0.0], [-9.567, 5.524, 0.0], [0.0, 0.0, 48.079]], "sites_fractional": [["Ga", 0.006, 0.5021, 0.584], ["Ga", 0.1738, 0.8392, 0.5833], ["Ga", 0.0098, 0.0094, 0.583], ["Ga", 0.1765, 0.339, 0.5818], ["Ga", 0.3378, 0.67, 0.5827], ["Ga", 0.3456, 0.1704, 0.5824], ["Ga", 0.5048, 0.4994, 0.5816], ["Ga", 0.6667, 0.8337, 0.5834], ["Ga", 0.5036, 0.9976, 0.5842], ["Ga", 0.6701, 0.3372, 0.5833], ["Ga", 0.8414, 0.6741, 0.5826], ["Ga", 0.8349, 0.1699, 0.5888], ["N", 0.1705, 0.6696, 0.5702], ["N", 0.3405, 0.0013, 0.5695], ["N", 0.1761, 0.1713, 0.5692], ["N", 0.3418, 0.5069, 0.5691], ["N", 0.5034, 0.8346, 0.5694], ["N", 0.5074, 0.3367, 0.5683], ["N", 0.6725, 0.6703, 0.57], ["N", 0.8363, 0.0041, 0.5729], ["N", 0.6704, 0.1676, 0.572], ["N", 0.8396, 0.505, 0.5708], ["N", 0.0069, 0.8402, 0.57], ["N", 0.0015, 0.332, 0.5709], ["Ga", 0.1668, 0.6668, 0.5296], ["Ga", 0.3344, 0.0, 0.5294], ["Ga", 0.1681, 0.1673, 0.5292], ["Ga", 0.3343, 0.501, 0.5289], ["Ga", 0.5001, 0.8336, 0.5292], ["Ga", 0.5008, 0.3334, 0.5287], ["Ga", 0.6674, 0.6673, 0.5294], ["Ga", 0.8338, 0.0016, 0.5307], ["Ga", 0.6676, 0.1665, 0.5306], ["Ga", 0.8342, 0.5005, 0.5298], ["Ga", 0.0012, 0.8344, 0.5294], ["Ga", 0.9992, 0.3324, 0.5303], ["N", 0.0, 0.5, 0.5162], ["N", 0.1667, 0.8333, 0.5162], ["N", 0.0, 0.0, 0.5162], ["N", 0.1667, 0.3333, 0.5162], ["N", 0.3333, 0.6667, 0.5162], ["N", 0.3333, 0.1667, 0.5162], ["N", 0.5, 0.5, 0.5162], ["N", 0.6667, 0.8333, 0.5162], ["N", 0.5, 0.0, 0.5162], ["N", 0.6667, 0.3333, 0.5162], ["N", 0.8333, 0.6667, 0.5162], ["N", 0.8333, 0.1667, 0.5162], ["Ga", 0.0, 0.5, 0.4755], ["Ga", 0.1667, 0.8333, 0.4755], ["Ga", 0.0, 0.0, 0.4755], ["Ga", 0.1667, 0.3333, 0.4755], ["Ga", 0.3333, 0.6667, 0.4755], ["Ga", 0.3333, 0.1667, 0.4755], ["Ga", 0.5, 0.5, 0.4755], ["Ga", 0.6667, 0.8333, 0.4755], ["Ga", 0.5, 0.0, 0.4755], ["Ga", 0.6667, 0.3333, 0.4755], ["Ga", 0.8333, 0.6667, 0.4755], ["Ga", 0.8333, 0.1667, 0.4755], ["N", 0.1667, 0.6667, 0.4622], ["N", 0.3333, 1.0, 0.4622], ["N", 0.1667, 0.1667, 0.4622], ["N", 0.3333, 0.5, 0.4622], ["N", 0.5, 0.8333, 0.4622], ["N", 0.5, 0.3333, 0.4622], ["N", 0.6667, 0.6667, 0.4622], ["N", 0.8333, 1.0, 0.4622], ["N", 0.6667, 0.1667, 0.4622], ["N", 0.8333, 0.5, 0.4622], ["N", 0.0, 0.8333, 0.4622], ["N", 1.0, 0.3333, 0.4622], ["Ga", 0.1667, 0.6667, 0.4215], ["Ga", 0.3333, 1.0, 0.4215], ["Ga", 0.1667, 0.1667, 0.4215], ["Ga", 0.3333, 0.5, 0.4215], ["Ga", 0.5, 0.8333, 0.4215], ["Ga", 0.5, 0.3333, 0.4215], ["Ga", 0.6667, 0.6667, 0.4215], ["Ga", 0.8333, 1.0, 0.4215], ["Ga", 0.6667, 0.1667, 0.4215], ["Ga", 0.8333, 0.5, 0.4215], ["Ga", 0.0, 0.8333, 0.4215], ["Ga", 1.0, 0.3333, 0.4215], ["N", 0.0, 0.5, 0.4082], ["N", 0.1667, 0.8333, 0.4082], ["N", 0.0, 0.0, 0.4082], ["N", 0.1667, 0.3333, 0.4082], ["N", 0.3333, 0.6667, 0.4082], ["N", 0.3333, 0.1667, 0.4082], ["N", 0.5, 0.5, 0.4082], ["N", 0.6667, 0.8333, 0.4082], ["N", 0.5, 0.0, 0.4082], ["N", 0.6667, 0.3333, 0.4082], ["N", 0.8333, 0.6667, 0.4082], ["N", 0.8333, 0.1667, 0.4082], ["Ga", 0.0, 0.5, 0.3675], ["Ga", 0.1667, 0.8333, 0.3675], ["Ga", 0.0, 0.0, 0.3675], ["Ga", 0.1667, 0.3333, 0.3675], ["Ga", 0.3333, 0.6667, 0.3675], ["Ga", 0.3333, 0.1667, 0.3675], ["Ga", 0.5, 0.5, 0.3675], ["Ga", 0.6667, 0.8333, 0.3675], ["Ga", 0.5, 0.0, 0.3675], ["Ga", 0.6667, 0.3333, 0.3675], ["Ga", 0.8333, 0.6667, 0.3675], ["Ga", 0.8333, 0.1667, 0.3675], ["N", 0.1667, 0.6667, 0.3542], ["N", 0.3333, 1.0, 0.3542], ["N", 0.1667, 0.1667, 0.3542], ["N", 0.3333, 0.5, 0.3542], ["N", 0.5, 0.8333, 0.3542], ["N", 0.5, 0.3333, 0.3542], ["N", 0.6667, 0.6667, 0.3542], ["N", 0.8333, 1.0, 0.3542], ["N", 0.6667, 0.1667, 0.3542], ["N", 0.8333, 0.5, 0.3542], ["N", 0.0, 0.8333, 0.3542], ["N", 1.0, 0.3333, 0.3542], ["H", 0.3333, 1.0, 0.333], ["H", 0.1667, 0.1667, 0.333], ["H", 0.3333, 0.5, 0.333], ["H", 0.5, 0.8333, 0.333], ["H", 0.6667, 0.6667, 0.333], ["H", 0.6667, 0.1667, 0.333], ["H", 0.8333, 0.5, 0.333], ["H", 0.0, 0.8333, 0.333], ["H", 1.0, 0.3333, 0.333], ["Ga", 0.9917, 0.4871, 0.0003], ["Ga", 0.1622, 0.8309, 0.9971], ["Ga", 0.9895, 0.9898, 0.0], ["Ga", 0.1614, 0.327, 0.9993], ["Ga", 0.3279, 0.6629, 0.0061], ["Ga", 0.3255, 0.1605, 0.0005], ["Ga", 0.4939, 0.4952, 0.9993], ["Ga", 0.6568, 0.8229, 0.9995], ["Ga", 0.4953, 0.9983, 0.9994], ["Ga", 0.6592, 0.3282, 0.9988], ["Ga", 0.8277, 0.6581, 0.9979], ["Ga", 0.827, 0.1573, 0.0031], ["N", 0.1583, 0.6598, 0.012], ["N", 0.3268, 0.995, 0.0133], ["N", 0.1574, 0.1589, 0.0128], ["N", 0.3278, 0.4953, 0.0135], ["N", 0.4936, 0.8299, 0.014], ["N", 0.4933, 0.3283, 0.0136], ["N", 0.6626, 0.6598, 0.0129], ["N", 0.8238, 0.9885, 0.0143], ["N", 0.6626, 0.1648, 0.0135], ["N", 0.8283, 0.4933, 0.0128], ["N", 0.9936, 0.8246, 0.0125], ["N", 0.998, 0.3265, 0.0141], ["Ga", 0.1642, 0.6666, 0.0541], ["Ga", 0.3324, 0.9993, 0.0537], ["Ga", 0.1654, 0.1653, 0.0537], ["Ga", 0.3332, 0.4981, 0.0547], ["Ga", 0.5011, 0.8347, 0.0547], ["Ga", 0.4996, 0.3327, 0.0539], ["Ga", 0.6669, 0.666, 0.0535], ["Ga", 0.8326, 0.998, 0.0544], ["Ga", 0.6658, 0.1671, 0.0541], ["Ga", 0.832, 0.4993, 0.0536], ["Ga", 0.9991, 0.8318, 0.0532], ["Ga", 0.0006, 0.3329, 0.0544], ["N", 0.0, 0.5, 0.0673], ["N", 0.1667, 0.8333, 0.0673], ["N", 0.0, 0.0, 0.0673], ["N", 0.1667, 0.3333, 0.0673], ["N", 0.3333, 0.6667, 0.0673], ["N", 0.3333, 0.1667, 0.0673], ["N", 0.5, 0.5, 0.0673], ["N", 0.6667, 0.8333, 0.0673], ["N", 0.5, 0.0, 0.0673], ["N", 0.6667, 0.3333, 0.0673], ["N", 0.8333, 0.6667, 0.0673], ["N", 0.8333, 0.1667, 0.0673], ["Ga", 0.0, 0.5, 0.108], ["Ga", 0.1667, 0.8333, 0.108], ["Ga", 0.0, 0.0, 0.108], ["Ga", 0.1667, 0.3333, 0.108], ["Ga", 0.3333, 0.6667, 0.108], ["Ga", 0.3333, 0.1667, 0.108], ["Ga", 0.5, 0.5, 0.108], ["Ga", 0.6667, 0.8333, 0.108], ["Ga", 0.5, 0.0, 0.108], ["Ga", 0.6667, 0.3333, 0.108], ["Ga", 0.8333, 0.6667, 0.108], ["Ga", 0.8333, 0.1667, 0.108], ["N", 0.1667, 0.6667, 0.1214], ["N", 0.3333, 1.0, 0.1214], ["N", 0.1667, 0.1667, 0.1214], ["N", 0.3333, 0.5, 0.1214], ["N", 0.5, 0.8333, 0.1214], ["N", 0.5, 0.3333, 0.1214], ["N", 0.6667, 0.6667, 0.1214], ["N", 0.8333, 1.0, 0.1214], ["N", 0.6667, 0.1667, 0.1214], ["N", 0.8333, 0.5, 0.1214], ["N", 0.0, 0.8333, 0.1214], ["N", 1.0, 0.3333, 0.1214], ["Ga", 0.1667, 0.6667, 0.1621], ["Ga", 0.3333, 1.0, 0.1621], ["Ga", 0.1667, 0.1667, 0.1621], ["Ga", 0.3333, 0.5, 0.1621], ["Ga", 0.5, 0.8333, 0.1621], ["Ga", 0.5, 0.3333, 0.1621], ["Ga", 0.6667, 0.6667, 0.1621], ["Ga", 0.8333, 1.0, 0.1621], ["Ga", 0.6667, 0.1667, 0.1621], ["Ga", 0.8333, 0.5, 0.1621], ["Ga", 0.0, 0.8333, 0.1621], ["Ga", 1.0, 0.3333, 0.1621], ["N", 0.0, 0.5, 0.1754], ["N", 0.1667, 0.8333, 0.1754], ["N", 0.0, 0.0, 0.1754], ["N", 0.1667, 0.3333, 0.1754], ["N", 0.3333, 0.6667, 0.1754], ["N", 0.3333, 0.1667, 0.1754], ["N", 0.5, 0.5, 0.1754], ["N", 0.6667, 0.8333, 0.1754], ["N", 0.5, 0.0, 0.1754], ["N", 0.6667, 0.3333, 0.1754], ["N", 0.8333, 0.6667, 0.1754], ["N", 0.8333, 0.1667, 0.1754], ["Ga", 0.0, 0.5, 0.2161], ["Ga", 0.1667, 0.8333, 0.2161], ["Ga", 0.0, 0.0, 0.2161], ["Ga", 0.1667, 0.3333, 0.2161], ["Ga", 0.3333, 0.6667, 0.2161], ["Ga", 0.3333, 0.1667, 0.2161], ["Ga", 0.5, 0.5, 0.2161], ["Ga", 0.6667, 0.8333, 0.2161], ["Ga", 0.5, 0.0, 0.2161], ["Ga", 0.6667, 0.3333, 0.2161], ["Ga", 0.8333, 0.6667, 0.2161], ["Ga", 0.8333, 0.1667, 0.2161], ["N", 0.1667, 0.6667, 0.2294], ["N", 0.3333, 1.0, 0.2294], ["N", 0.1667, 0.1667, 0.2294], ["N", 0.3333, 0.5, 0.2294], ["N", 0.5, 0.8333, 0.2294], ["N", 0.5, 0.3333, 0.2294], ["N", 0.6667, 0.6667, 0.2294], ["N", 0.8333, 1.0, 0.2294], ["N", 0.6667, 0.1667, 0.2294], ["N", 0.8333, 0.5, 0.2294], ["N", 0.0, 0.8333, 0.2294], ["N", 1.0, 0.3333, 0.2294], ["H", 0.3333, 1.0, 0.2506], ["H", 0.1667, 0.1667, 0.2506], ["H", 0.3333, 0.5, 0.2506], ["H", 0.5, 0.8333, 0.2506], ["H", 0.6667, 0.6667, 0.2506], ["H", 0.6667, 0.1667, 0.2506], ["H", 0.8333, 0.5, 0.2506], ["H", 0.0, 0.8333, 0.2506], ["H", 1.0, 0.3333, 0.2506], ["Be", 0.844, 0.4055, 0.8744], ["N", 0.7965, 0.1108, 0.7594], ["Ga", 0.8548, 0.1044, 0.7958], ["Ga", 0.9252, 0.8565, 0.8208], ["O", 0.8752, 0.4569, 0.9083], ["Be", 0.9335, 0.2843, 0.9512], ["Ga", 0.5745, 0.3155, 0.7302], ["O", 0.6533, 0.2783, 0.8235], ["N", 0.8158, 0.6299, 0.9564], ["Be", 0.1351, 0.8096, 0.6932], ["Ga", 0.8372, 0.0318, 0.7297], ["Be", 0.907, 0.6762, 0.8625], ["Be", 0.0985, 0.7457, 0.7951], ["N", 0.8467, 0.2046, 0.6292], ["Be", 0.0615, 0.8901, 0.8782], ["N", 0.0133, 0.2857, 0.809], ["O", 0.0239, 0.068, 0.721], ["O", 0.0244, 0.2683, 0.6715], ["O", 0.2163, 0.3126, 0.8591], ["Ga", 0.6827, 0.6529, 0.7375], ["N", 0.6372, 0.8261, 0.9604], ["O", 0.9235, 0.9875, 0.8012], ["O", 0.6482, 0.6412, 0.6713], ["O", 0.7391, 0.9891, 0.9139], ["Ga", 0.6276, 0.1109, 0.7583], ["Be", 0.8659, 0.4254, 0.7058], ["N", 0.31, 0.29, 0.7694], ["Ga", 0.8086, 0.9751, 0.9472], ["Be", 0.1286, 0.6132, 0.7397], ["N", 0.2996, 0.5169, 0.6681], ["N", 0.2381, 0.2575, 0.9128], ["Ga", 0.2191, 0.1978, 0.6338], ["N", 0.1541, 0.8352, 0.9582], ["Ga", 0.501, 0.1672, 0.9456], ["O", 0.7529, 0.22, 0.873], ["O", 0.8096, 0.6207, 0.7559], ["N", 0.1756, 0.8458, 0.6233], ["O", 0.5293, 0.0348, 0.721], ["N", 0.3032, 0.667, 0.7263], ["Be", 0.2846, 0.7607, 0.8091], ["O", 0.0167, 0.7917, 0.721], ["Be", 0.1535, 0.8728, 0.7418], ["O", 0.1893, 0.3323, 0.9612], ["Ga", 0.044, 0.3484, 0.6359], ["Ga", 0.6646, 0.8135, 0.6835], ["O", 0.508, 0.5895, 0.758], ["Ga", 0.3965, 0.8549, 0.7372], ["Ga", 0.2193, 0.1779, 0.7345], ["O", 0.8415, 0.9312, 0.6666], ["Be", 0.3902, 0.0429, 0.7052], ["Ga", 0.6344, 0.4134, 0.8425], ["Ga", 0.3827, 0.1041, 0.8772], ["O", 0.4907, 0.9247, 0.7708], ["Be", 0.5381, 0.9135, 0.8013], ["N", 0.4956, 0.0054, 0.9607], ["O", 0.9801, 0.5333, 0.7267], ["O", 0.2427, 0.354, 0.7214], ["Ga", 0.8229, 0.3767, 0.641], ["Ga", 0.4777, 0.4571, 0.7852], ["O", 0.2061, 0.495, 0.9159], ["O", 0.7661, 0.0835, 0.6967], ["Ga", 0.833, 0.4713, 0.9445], ["O", 0.2464, 0.8804, 0.8065], ["Ga", 0.5207, 0.654, 0.9396], ["N", 0.0126, 0.4416, 0.8649], ["Be", 0.1592, 0.3383, 0.9282], ["Be", 0.6351, 0.4919, 0.9551], ["Be", 0.3088, 0.5149, 0.6358], ["O", 0.9771, 0.2728, 0.921], ["Ga", 0.3569, 0.0109, 0.637], ["Ga", 0.4008, 0.4024, 0.893], ["O", 0.3324, 0.6662, 0.6228], ["O", 0.6069, 0.4866, 0.716], ["N", 0.3743, 0.0624, 0.9156], ["Ga", 0.0379, 0.4517, 0.9036], ["Be", 0.6726, 0.1405, 0.7062], ["O", 0.5189, 0.3551, 0.6671], ["O", 0.0552, 0.8712, 0.674], ["O", 0.2087, 0.0217, 0.7561], ["Ga", 0.9461, 0.8944, 0.7009], ["Be", 0.952, 0.6525, 0.7398], ["O", 0.6688, 0.3541, 0.6218], ["Be", 0.3298, 0.0033, 0.8257], ["O", 0.2417, 0.2034, 0.6722], ["O", 0.3339, 0.1869, 0.9613], ["Ga", 0.2136, 0.0798, 0.924], ["O", 0.525, 0.4907, 0.62], ["Ga", 0.3357, 0.2857, 0.8369], ["Ga", 0.8576, 0.1055, 0.662], ["Be", 0.6813, 0.344, 0.7932], ["Ga", 0.3206, 0.5192, 0.7421], ["N", 0.6467, 0.3456, 0.9578], ["N", 0.2052, 0.3552, 0.6209], ["N", 0.7542, 0.8285, 0.7189], ["O", 0.9571, 0.9563, 0.9612], ["O", 0.8491, 0.1455, 0.9654], ["N", 0.4908, 0.5912, 0.9013], ["Ga", 0.3606, 0.6555, 0.8994], ["O", 0.3926, 0.1931, 0.7149], ["N", 0.4701, 0.3172, 0.8657], ["Be", 0.5233, 0.343, 0.6341], ["Be", 0.4929, 0.818, 0.6352], ["N", 0.4865, 0.4865, 0.9592], ["Ga", 0.3564, 0.1467, 0.7783], ["O", 0.9591, 0.4297, 0.9624], ["Ga", 0.3248, 0.6733, 0.6861], ["O", 0.9435, 0.721, 0.8033], ["Be", 0.14, 0.1741, 0.8791], ["O", 0.86, 0.4421, 0.6752], ["O", 0.847, 0.4466, 0.7876], ["O", 0.6407, 0.4821, 0.8031], ["Ga", 0.8429, 0.1389, 0.8935], ["Ga", 0.2075, 0.3439, 0.684], ["O", 0.5056, 0.8117, 0.67], ["Be", 0.5396, 0.892, 0.9469], ["O", 0.1872, 0.0546, 0.8707], ["Ga", 0.1884, 0.3362, 0.79], ["N", 0.4372, 0.0095, 0.8514], ["Ga", 0.1553, 0.6747, 0.6378], ["N", 0.1312, 0.6265, 0.8131], ["O", 0.7997, 0.5156, 0.8605], ["O", 0.6189, 0.7962, 0.6214], ["O", 0.9095, 0.8193, 0.8575], ["O", 0.1157, 0.7269, 0.7602], ["O", 0.0605, 0.7353, 0.8718], ["Be", 0.8277, 0.5843, 0.7869], ["Ga", 0.0182, 0.8628, 0.6369], ["O", 0.0463, 0.9144, 0.9119], ["O", 0.9788, 0.1437, 0.871], ["Ga", 0.6628, 0.6611, 0.6337], ["Ga", 0.631, 0.1266, 0.8429], ["Ga", 0.0161, 0.4566, 0.7958], ["O", 0.3563, 0.4341, 0.8143], ["O", 0.1732, 0.4709, 0.7684], ["O", 0.8458, 0.7181, 0.6214], ["O", 0.0483, 0.032, 0.6218], ["O", 0.3959, 0.0691, 0.6732], ["O", 0.1928, 0.7243, 0.6749], ["N", 0.0134, 0.5005, 0.6241], ["O", 0.4312, 0.8039, 0.8205], ["Be", 0.3313, 0.3312, 0.9529], ["Be", 0.5897, 0.4902, 0.6835], ["Ga", 0.1231, 0.6302, 0.8524], ["N", 0.4059, 0.7719, 0.9304], ["Ga", 0.3195, 0.8793, 0.9388], ["Ga", 0.0465, 0.3053, 0.8485], ["O", 0.2695, 0.8979, 0.7174], ["O", 0.4803, 0.9526, 0.6226], ["O", 0.3275, 0.1385, 0.8167], ["O", 0.3072, 0.7167, 0.8684], ["Be", 0.4051, 0.845, 0.8503], ["N", 0.3744, 0.1825, 0.6215], ["Be", 0.3915, 0.2143, 0.6794], ["N", 0.5585, 0.2365, 0.7678], ["O", 0.7183, 0.2895, 0.7166], ["O", 0.6777, 0.0368, 0.8149], ["Ga", 0.982, 0.8072, 0.9446]]}, "structure_after_r2scan": {"lattice_angstrom": [[9.567, 5.524, 0.0], [-9.567, 5.524, 0.0], [0.0, 0.0, 48.079]], "sites_fractional": [["Ga", 0.0056, 0.5042, 0.5842], ["Ga", 0.1731, 0.8412, 0.5835], ["Ga", 0.0092, 0.0112, 0.5832], ["Ga", 0.1757, 0.3408, 0.5821], ["Ga", 0.3372, 0.6718, 0.5829], ["Ga", 0.3446, 0.1726, 0.5827], ["Ga", 0.5047, 0.5015, 0.5817], ["Ga", 0.666, 0.8357, 0.5835], ["Ga", 0.5028, 0.9995, 0.5844], ["Ga", 0.6694, 0.3389, 0.5834], ["Ga", 0.8407, 0.6761, 0.5828], ["Ga", 0.8346, 0.1726, 0.5889], ["N", 0.1704, 0.6717, 0.5703], ["N", 0.3401, 0.0035, 0.5697], ["N", 0.1754, 0.1733, 0.5693], ["N", 0.3415, 0.5087, 0.5693], ["N", 0.5028, 0.8365, 0.5695], ["N", 0.5069, 0.3386, 0.5684], ["N", 0.6722, 0.6724, 0.57], ["N", 0.836, 0.0061, 0.5729], ["N", 0.6697, 0.1694, 0.572], ["N", 0.8391, 0.507, 0.5709], ["N", 0.0062, 0.8419, 0.57], ["N", 0.0014, 0.3343, 0.5709], ["Ga", 0.1669, 0.6671, 0.5297], ["Ga", 0.3345, 0.0003, 0.5296], ["Ga", 0.1681, 0.1675, 0.5293], ["Ga", 0.3344, 0.5013, 0.5291], ["Ga", 0.5001, 0.8338, 0.5294], ["Ga", 0.5008, 0.3336, 0.5288], ["Ga", 0.6674, 0.6675, 0.5295], ["Ga", 0.8337, 0.0018, 0.5308], ["Ga", 0.6674, 0.1666, 0.5307], ["Ga", 0.8342, 0.5008, 0.53], ["Ga", 0.0011, 0.8346, 0.5295], ["Ga", 0.9991, 0.3327, 0.5303], ["N", 0.0, 0.5, 0.5162], ["N", 0.1667, 0.8333, 0.5162], ["N", 0.0, 0.0, 0.5162], ["N", 0.1667, 0.3333, 0.5162], ["N", 0.3333, 0.6667, 0.5162], ["N", 0.3333, 0.1667, 0.5162], ["N", 0.5, 0.5, 0.5162], ["N", 0.6667, 0.8333, 0.5162], ["N", 0.5, 0.0, 0.5162], ["N", 0.6667, 0.3333, 0.5162], ["N", 0.8333, 0.6667, 0.5162], ["N", 0.8333, 0.1667, 0.5162], ["Ga", 0.0, 0.5, 0.4755], ["Ga", 0.1667, 0.8333, 0.4755], ["Ga", 0.0, 0.0, 0.4755], ["Ga", 0.1667, 0.3333, 0.4755], ["Ga", 0.3333, 0.6667, 0.4755], ["Ga", 0.3333, 0.1667, 0.4755], ["Ga", 0.5, 0.5, 0.4755], ["Ga", 0.6667, 0.8333, 0.4755], ["Ga", 0.5, 0.0, 0.4755], ["Ga", 0.6667, 0.3333, 0.4755], ["Ga", 0.8333, 0.6667, 0.4755], ["Ga", 0.8333, 0.1667, 0.4755], ["N", 0.1667, 0.6667, 0.4622], ["N", 0.3333, 1.0, 0.4622], ["N", 0.1667, 0.1667, 0.4622], ["N", 0.3333, 0.5, 0.4622], ["N", 0.5, 0.8333, 0.4622], ["N", 0.5, 0.3333, 0.4622], ["N", 0.6667, 0.6667, 0.4622], ["N", 0.8333, 1.0, 0.4622], ["N", 0.6667, 0.1667, 0.4622], ["N", 0.8333, 0.5, 0.4622], ["N", 0.0, 0.8333, 0.4622], ["N", 1.0, 0.3333, 0.4622], ["Ga", 0.1667, 0.6667, 0.4215], ["Ga", 0.3333, 1.0, 0.4215], ["Ga", 0.1667, 0.1667, 0.4215], ["Ga", 0.3333, 0.5, 0.4215], ["Ga", 0.5, 0.8333, 0.4215], ["Ga", 0.5, 0.3333, 0.4215], ["Ga", 0.6667, 0.6667, 0.4215], ["Ga", 0.8333, 1.0, 0.4215], ["Ga", 0.6667, 0.1667, 0.4215], ["Ga", 0.8333, 0.5, 0.4215], ["Ga", 0.0, 0.8333, 0.4215], ["Ga", 1.0, 0.3333, 0.4215], ["N", 0.0, 0.5, 0.4082], ["N", 0.1667, 0.8333, 0.4082], ["N", 0.0, 0.0, 0.4082], ["N", 0.1667, 0.3333, 0.4082], ["N", 0.3333, 0.6667, 0.4082], ["N", 0.3333, 0.1667, 0.4082], ["N", 0.5, 0.5, 0.4082], ["N", 0.6667, 0.8333, 0.4082], ["N", 0.5, 0.0, 0.4082], ["N", 0.6667, 0.3333, 0.4082], ["N", 0.8333, 0.6667, 0.4082], ["N", 0.8333, 0.1667, 0.4082], ["Ga", 0.0, 0.5, 0.3675], ["Ga", 0.1667, 0.8333, 0.3675], ["Ga", 0.0, 0.0, 0.3675], ["Ga", 0.1667, 0.3333, 0.3675], ["Ga", 0.3333, 0.6667, 0.3675], ["Ga", 0.3333, 0.1667, 0.3675], ["Ga", 0.5, 0.5, 0.3675], ["Ga", 0.6667, 0.8333, 0.3675], ["Ga", 0.5, 0.0, 0.3675], ["Ga", 0.6667, 0.3333, 0.3675], ["Ga", 0.8333, 0.6667, 0.3675], ["Ga", 0.8333, 0.1667, 0.3675], ["N", 0.1667, 0.6667, 0.3542], ["N", 0.3333, 1.0, 0.3542], ["N", 0.1667, 0.1667, 0.3542], ["N", 0.3333, 0.5, 0.3542], ["N", 0.5, 0.8333, 0.3542], ["N", 0.5, 0.3333, 0.3542], ["N", 0.6667, 0.6667, 0.3542], ["N", 0.8333, 1.0, 0.3542], ["N", 0.6667, 0.1667, 0.3542], ["N", 0.8333, 0.5, 0.3542], ["N", 0.0, 0.8333, 0.3542], ["N", 1.0, 0.3333, 0.3542], ["H", 0.3333, 1.0, 0.333], ["H", 0.1667, 0.1667, 0.333], ["H", 0.3333, 0.5, 0.333], ["H", 0.5, 0.8333, 0.333], ["H", 0.6667, 0.6667, 0.333], ["H", 0.6667, 0.1667, 0.333], ["H", 0.8333, 0.5, 0.333], ["H", 0.0, 0.8333, 0.333], ["H", 1.0, 0.3333, 0.333], ["Ga", 0.9945, 0.4884, 0.0], ["Ga", 0.1643, 0.8325, 0.9971], ["Ga", 0.9919, 0.9918, 0.0001], ["Ga", 0.1633, 0.3284, 0.9995], ["Ga", 0.3298, 0.6639, 0.0057], ["Ga", 0.3287, 0.1634, 0.0012], ["Ga", 0.4963, 0.4969, 0.9992], ["Ga", 0.6589, 0.8252, 0.9995], ["Ga", 0.4963, 0.0002, 0.9995], ["Ga", 0.6615, 0.3302, 0.9987], ["Ga", 0.8305, 0.66, 0.9978], ["Ga", 0.8291, 0.1594, 0.0027], ["N", 0.1602, 0.6608, 0.0121], ["N", 0.3281, 0.9962, 0.0136], ["N", 0.1591, 0.1603, 0.0131], ["N", 0.3302, 0.4966, 0.0136], ["N", 0.4953, 0.8316, 0.014], ["N", 0.4972, 0.3313, 0.014], ["N", 0.6653, 0.6622, 0.0129], ["N", 0.826, 0.9908, 0.0142], ["N", 0.6648, 0.1665, 0.0134], ["N", 0.8311, 0.4949, 0.0127], ["N", 0.9957, 0.8264, 0.0126], ["N", 0.9993, 0.3277, 0.0142], ["Ga", 0.1644, 0.6666, 0.0539], ["Ga", 0.3324, 0.9994, 0.0537], ["Ga", 0.1655, 0.1655, 0.0538], ["Ga", 0.3334, 0.4983, 0.0545], ["Ga", 0.5011, 0.8348, 0.0546], ["Ga", 0.5002, 0.3332, 0.054], ["Ga", 0.6672, 0.6662, 0.0534], ["Ga", 0.8327, 0.9984, 0.0543], ["Ga", 0.6661, 0.1674, 0.0539], ["Ga", 0.8323, 0.4994, 0.0534], ["Ga", 0.9992, 0.8319, 0.0532], ["Ga", 0.0005, 0.333, 0.0543], ["N", 0.0, 0.5, 0.0673], ["N", 0.1667, 0.8333, 0.0673], ["N", 0.0, 0.0, 0.0673], ["N", 0.1667, 0.3333, 0.0673], ["N", 0.3333, 0.6667, 0.0673], ["N", 0.3333, 0.1667, 0.0673], ["N", 0.5, 0.5, 0.0673], ["N", 0.6667, 0.8333, 0.0673], ["N", 0.5, 0.0, 0.0673], ["N", 0.6667, 0.3333, 0.0673], ["N", 0.8333, 0.6667, 0.0673], ["N", 0.8333, 0.1667, 0.0673], ["Ga", 0.0, 0.5, 0.108], ["Ga", 0.1667, 0.8333, 0.108], ["Ga", 0.0, 0.0, 0.108], ["Ga", 0.1667, 0.3333, 0.108], ["Ga", 0.3333, 0.6667, 0.108], ["Ga", 0.3333, 0.1667, 0.108], ["Ga", 0.5, 0.5, 0.108], ["Ga", 0.6667, 0.8333, 0.108], ["Ga", 0.5, 0.0, 0.108], ["Ga", 0.6667, 0.3333, 0.108], ["Ga", 0.8333, 0.6667, 0.108], ["Ga", 0.8333, 0.1667, 0.108], ["N", 0.1667, 0.6667, 0.1214], ["N", 0.3333, 1.0, 0.1214], ["N", 0.1667, 0.1667, 0.1214], ["N", 0.3333, 0.5, 0.1214], ["N", 0.5, 0.8333, 0.1214], ["N", 0.5, 0.3333, 0.1214], ["N", 0.6667, 0.6667, 0.1214], ["N", 0.8333, 1.0, 0.1214], ["N", 0.6667, 0.1667, 0.1214], ["N", 0.8333, 0.5, 0.1214], ["N", 0.0, 0.8333, 0.1214], ["N", 1.0, 0.3333, 0.1214], ["Ga", 0.1667, 0.6667, 0.1621], ["Ga", 0.3333, 1.0, 0.1621], ["Ga", 0.1667, 0.1667, 0.1621], ["Ga", 0.3333, 0.5, 0.1621], ["Ga", 0.5, 0.8333, 0.1621], ["Ga", 0.5, 0.3333, 0.1621], ["Ga", 0.6667, 0.6667, 0.1621], ["Ga", 0.8333, 1.0, 0.1621], ["Ga", 0.6667, 0.1667, 0.1621], ["Ga", 0.8333, 0.5, 0.1621], ["Ga", 0.0, 0.8333, 0.1621], ["Ga", 1.0, 0.3333, 0.1621], ["N", 0.0, 0.5, 0.1754], ["N", 0.1667, 0.8333, 0.1754], ["N", 0.0, 0.0, 0.1754], ["N", 0.1667, 0.3333, 0.1754], ["N", 0.3333, 0.6667, 0.1754], ["N", 0.3333, 0.1667, 0.1754], ["N", 0.5, 0.5, 0.1754], ["N", 0.6667, 0.8333, 0.1754], ["N", 0.5, 0.0, 0.1754], ["N", 0.6667, 0.3333, 0.1754], ["N", 0.8333, 0.6667, 0.1754], ["N", 0.8333, 0.1667, 0.1754], ["Ga", 0.0, 0.5, 0.2161], ["Ga", 0.1667, 0.8333, 0.2161], ["Ga", 0.0, 0.0, 0.2161], ["Ga", 0.1667, 0.3333, 0.2161], ["Ga", 0.3333, 0.6667, 0.2161], ["Ga", 0.3333, 0.1667, 0.2161], ["Ga", 0.5, 0.5, 0.2161], ["Ga", 0.6667, 0.8333, 0.2161], ["Ga", 0.5, 0.0, 0.2161], ["Ga", 0.6667, 0.3333, 0.2161], ["Ga", 0.8333, 0.6667, 0.2161], ["Ga", 0.8333, 0.1667, 0.2161], ["N", 0.1667, 0.6667, 0.2294], ["N", 0.3333, 1.0, 0.2294], ["N", 0.1667, 0.1667, 0.2294], ["N", 0.3333, 0.5, 0.2294], ["N", 0.5, 0.8333, 0.2294], ["N", 0.5, 0.3333, 0.2294], ["N", 0.6667, 0.6667, 0.2294], ["N", 0.8333, 1.0, 0.2294], ["N", 0.6667, 0.1667, 0.2294], ["N", 0.8333, 0.5, 0.2294], ["N", 0.0, 0.8333, 0.2294], ["N", 1.0, 0.3333, 0.2294], ["H", 0.3333, 1.0, 0.2506], ["H", 0.1667, 0.1667, 0.2506], ["H", 0.3333, 0.5, 0.2506], ["H", 0.5, 0.8333, 0.2506], ["H", 0.6667, 0.6667, 0.2506], ["H", 0.6667, 0.1667, 0.2506], ["H", 0.8333, 0.5, 0.2506], ["H", 0.0, 0.8333, 0.2506], ["H", 1.0, 0.3333, 0.2506], ["Be", 0.8476, 0.4081, 0.8743], ["N", 0.7949, 0.118, 0.7593], ["Ga", 0.8534, 0.1085, 0.7955], ["Ga", 0.9187, 0.8564, 0.8212], ["O", 0.8783, 0.4582, 0.9083], ["Be", 0.9461, 0.2882, 0.9509], ["Ga", 0.5728, 0.322, 0.7306], ["O", 0.6534, 0.2814, 0.8232], ["N", 0.8189, 0.6317, 0.9566], ["Be", 0.1339, 0.8168, 0.6933], ["Ga", 0.835, 0.038, 0.7298], ["Be", 0.9081, 0.6766, 0.8624], ["Be", 0.0963, 0.7504, 0.7955], ["N", 0.8456, 0.2088, 0.6293], ["Be", 0.0581, 0.8855, 0.8788], ["N", 0.0108, 0.2893, 0.8085], ["O", 0.0219, 0.0753, 0.721], ["O", 0.0214, 0.2712, 0.6718], ["O", 0.203, 0.2964, 0.8573], ["Ga", 0.6806, 0.6593, 0.7376], ["N", 0.6381, 0.8308, 0.9605], ["O", 0.9128, 0.9838, 0.8012], ["O", 0.6463, 0.6457, 0.6715], ["O", 0.7456, 0.9913, 0.9135], ["Ga", 0.6254, 0.1168, 0.7587], ["Be", 0.8624, 0.4335, 0.7057], ["N", 0.31, 0.2966, 0.77], ["Ga", 0.8102, 0.9786, 0.9472], ["Be", 0.1263, 0.6239, 0.7391], ["N", 0.2915, 0.5199, 0.6683], ["N", 0.2705, 0.2823, 0.9175], ["Ga", 0.218, 0.2019, 0.6344], ["N", 0.1538, 0.8325, 0.9583], ["Ga", 0.4953, 0.1715, 0.9464], ["O", 0.7552, 0.2239, 0.8727], ["O", 0.8073, 0.6268, 0.7561], ["N", 0.1742, 0.8496, 0.6235], ["O", 0.5275, 0.0423, 0.7212], ["N", 0.2996, 0.6733, 0.7266], ["Be", 0.2833, 0.7662, 0.809], ["O", 0.0142, 0.7997, 0.7214], ["Be", 0.1509, 0.8803, 0.7422], ["O", 0.1878, 0.336, 0.9617], ["Ga", 0.0431, 0.3525, 0.6363], ["Ga", 0.6626, 0.8183, 0.6836], ["O", 0.5064, 0.596, 0.7583], ["Ga", 0.3943, 0.862, 0.7372], ["Ga", 0.2183, 0.1856, 0.735], ["O", 0.8382, 0.9354, 0.6664], ["Be", 0.3882, 0.0502, 0.7056], ["Ga", 0.6375, 0.4172, 0.8424], ["Ga", 0.3925, 0.1137, 0.8771], ["O", 0.4886, 0.9305, 0.7709], ["Be", 0.5374, 0.9171, 0.801], ["N", 0.4959, 0.0103, 0.9608], ["O", 0.9777, 0.5417, 0.7264], ["O", 0.2423, 0.3615, 0.7219], ["Ga", 0.8215, 0.3804, 0.6412], ["Ga", 0.4783, 0.4639, 0.7854], ["O", 0.2119, 0.5019, 0.9157], ["O", 0.7624, 0.0886, 0.6968], ["Ga", 0.8366, 0.4725, 0.9446], ["O", 0.2449, 0.886, 0.8065], ["Ga", 0.5276, 0.6586, 0.9396], ["N", 0.0153, 0.4445, 0.8651], ["Be", 0.1728, 0.3496, 0.9284], ["Be", 0.6391, 0.4955, 0.9553], ["Be", 0.305, 0.5196, 0.6361], ["O", 0.9848, 0.2749, 0.92], ["Ga", 0.3556, 0.0154, 0.6374], ["Ga", 0.4152, 0.4124, 0.8944], ["O", 0.3307, 0.6696, 0.6229], ["O", 0.6047, 0.4928, 0.7162], ["N", 0.3733, 0.0675, 0.9154], ["Ga", 0.0424, 0.4549, 0.9037], ["Be", 0.6711, 0.1478, 0.7065], ["O", 0.5178, 0.36, 0.6672], ["O", 0.054, 0.8779, 0.6743], ["O", 0.2064, 0.0288, 0.7563], ["Ga", 0.9443, 0.9013, 0.7012], ["Be", 0.9494, 0.6606, 0.74], ["O", 0.6671, 0.3562, 0.6218], ["Be", 0.3285, 0.0084, 0.8258], ["O", 0.2401, 0.2091, 0.6726], ["O", 0.3416, 0.1924, 0.9632], ["Ga", 0.2118, 0.0883, 0.9194], ["O", 0.5265, 0.4947, 0.62], ["Ga", 0.3421, 0.2961, 0.837], ["Ga", 0.8545, 0.11, 0.6624], ["Be", 0.6802, 0.3486, 0.7931], ["Ga", 0.3186, 0.5268, 0.7426], ["N", 0.6496, 0.3494, 0.9579], ["N", 0.204, 0.3589, 0.6211], ["N", 0.7522, 0.8347, 0.719], ["O", 0.957, 0.957, 0.9616], ["O", 0.8539, 0.1497, 0.965], ["N", 0.5002, 0.6023, 0.9013], ["Ga", 0.3664, 0.6635, 0.8997], ["O", 0.3911, 0.1998, 0.715], ["N", 0.4732, 0.3226, 0.8659], ["Be", 0.5227, 0.3473, 0.6343], ["Be", 0.4913, 0.8214, 0.6355], ["N", 0.4914, 0.4915, 0.9594], ["Ga", 0.3555, 0.1526, 0.7787], ["O", 0.9643, 0.4314, 0.9621], ["Ga", 0.3214, 0.6776, 0.6865], ["O", 0.9409, 0.7238, 0.8036], ["Be", 0.1128, 0.1471, 0.8699], ["O", 0.8589, 0.4526, 0.6749], ["O", 0.8455, 0.4511, 0.7872], ["O", 0.6408, 0.4869, 0.8034], ["Ga", 0.8437, 0.1424, 0.8933], ["Ga", 0.2039, 0.3482, 0.6848], ["O", 0.5024, 0.8142, 0.6701], ["Be", 0.5379, 0.8949, 0.9477], ["O", 0.1814, 0.0519, 0.8716], ["Ga", 0.1896, 0.343, 0.7908], ["N", 0.4374, 0.0137, 0.8511], ["Ga", 0.1536, 0.6787, 0.6382], ["N", 0.1298, 0.6317, 0.8131], ["O", 0.8031, 0.5168, 0.8603], ["O", 0.6166, 0.7988, 0.6214], ["O", 0.9084, 0.8187, 0.8578], ["O", 0.1129, 0.7336, 0.7603], ["O", 0.0615, 0.737, 0.8722], ["Be", 0.8267, 0.5885, 0.7869], ["Ga", 0.0172, 0.8663, 0.6372], ["O", 0.043, 0.9156, 0.9119], ["O", 0.9631, 0.134, 0.8678], ["Ga", 0.6621, 0.6652, 0.634], ["Ga", 0.6316, 0.1296, 0.8425], ["Ga", 0.0156, 0.4621, 0.7954], ["O", 0.359, 0.4431, 0.815], ["O", 0.1748, 0.4764, 0.7692], ["O", 0.845, 0.722, 0.6215], ["O", 0.0484, 0.0354, 0.6219], ["O", 0.3938, 0.0749, 0.6735], ["O", 0.1912, 0.7309, 0.6751], ["N", 0.0128, 0.5039, 0.6243], ["O", 0.4294, 0.8085, 0.8203], ["Be", 0.3335, 0.3311, 0.9519], ["Be", 0.5885, 0.495, 0.6838], ["Ga", 0.1255, 0.6327, 0.8525], ["N", 0.4073, 0.7793, 0.9304], ["Ga", 0.3204, 0.8861, 0.9384], ["Ga", 0.0411, 0.3076, 0.8477], ["O", 0.2669, 0.9049, 0.7177], ["O", 0.4787, 0.9562, 0.6228], ["O", 0.3266, 0.1443, 0.8172], ["O", 0.3096, 0.7205, 0.8683], ["Be", 0.4055, 0.8487, 0.8502], ["N", 0.3731, 0.1866, 0.6217], ["Be", 0.39, 0.2205, 0.6797], ["N", 0.5574, 0.2429, 0.768], ["O", 0.7167, 0.2976, 0.7162], ["O", 0.6764, 0.04, 0.8144], ["Ga", 0.9846, 0.8108, 0.9449]]}, "definitions": "The barrier for holes is the channel's valence edge less the insulator's, and that for electrons is the insulator's conduction edge less the channel's. By our own rule, the glass's valence edge passes over one filled level for every 20 anions, which in oxides usually puts it 0.2 to 0.7 eV under the highest, and with nitrogen can put it further. Its conduction edge passes over up to as many empty levels that are spread over fewer than ten atoms.", "run_times": ["r²SCAN and HSE06 on the channel's crystal (4 atoms): 11 s on 16 vCPUs (Intel Xeon).", "melt, quench and vibrations of the glass with PET-MAD, 6 runs (139 atoms): 2,991 to 3,067 s each on 4 vCPUs (AMD EPYC).", "r²SCAN relaxation of the glass in the DFT code, 6 runs (139 atoms): 211 to 377 s each on 16 vCPUs (AMD EPYC, Intel Xeon).", "levels of the glass in the DFT code, once with HSE06 and twice with dielectric-dependent PBE0, 6 runs (139 atoms): 405 to 695 s each on 16 vCPUs (AMD EPYC, Intel Xeon).", "melt and quench of the insulator on the channel with PET-MAD, 10 runs (325 atoms): 793 to 2,318 s each on 16 vCPUs (AMD EPYC, Intel Xeon).", "r²SCAN relaxation of the stack in the DFT code, 10 runs (415 atoms): 409 to 897 s each on 16 vCPUs (AMD EPYC, Intel Xeon)."]}